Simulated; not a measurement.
{"material": "amorphous SiO₂/largely crystalline HfO₂ with an oxide layer of 75% B and 25% Sn", "family": "dipole layers between amorphous silica and largely crystalline hafnia", "design": {"dopant": "Sn", "codopant": "B", "share": 75}, "added_cations_1e14_per_cm2": {"B": 5.44, "Sn": 1.81}, "method": "Learned potentials made this structure. NEP89 quenched the two films, and PET-MAD relaxed them, and then, with every mass set to 25 u, melted the middle of the stack at 5000 K, held it at 3200 K for 4.5 ps, cooled it to 1400 K in 9 ps and then to 100 K, and relaxed it. r²SCAN at 500 eV (PAW, Γ point, dipole correction) then relaxed it for up to 12 steps, towards 0.12 eV/Å. Atoms tagged 0 stayed where the potentials put them, and those tagged 2 moved as one body. The undoped stacks' and crystalline oxides' values were calculated beforehand in the DFT code, with the same PAW files. A threshold shift is the vacuum step of a blank, which is the same stack with a layer of HfO₂, less this stack's.", "check_against_measurements": "This method missed its check: for six elements, differences between mean shifts were 0.32 V off, where 0.25 was allowed and predicting no change gives 0.44. That supports a large change's direction, and not its size. The other quantities are unchecked. No measured shift was compared for B. No measured shift was compared for Sn.", "limits": "There is no silicon channel, gate metal or fixed charge, and the layer was put at the interface by hand. The potentials have no explicit long-range electrostatics. PET-MAD's energies favour large dipoles more than r²SCAN's do, so it probably exaggerates differences between layers. The slab's free faces can set its gap. The melt's height is fixed by an assumed volume for each oxide, which the added thickness mostly repeats.", "note": "This is one small glass. Its step scatters from glass to glass by 0.6 to 1.2 V, depending on the layer, so only the mean of many is a prediction. A state's shares are as the DFT code divides it among the atoms, and another division would give other shares.", "zero_of_the_shifts": "The blank only adds HfO₂ to HfO₂, which should shift nothing, yet its vacuum step lies 0.26 ± 0.05 V from that of the stack with no layer, for an unknown cause. So the zero of these shifts is unsure by about that much, and those from the blank were mostly more negative than the measured ones. This layer's mean shift is negative from the blank and positive from the stack with no layer, so the calculation doesn't show which way it moves a threshold.", "threshold_shift_of_all_cells_V": {"mean": -0.013, "standard_error": 0.08, "cells": 111, "mean_from_the_stack_with_no_layer": 0.24}, "r2SCAN": {"vacuum_step_hafnia_less_silica_eV": -1.25, "slab_gap_eV": 1.945, "highest_filled_state_shares": {"Si": 0.0, "O": 0.95, "Hf": 0.05, "B": 0.0, "Sn": 0.0}, "lowest_empty_state_shares": {"Si": 0.02, "O": 0.53, "Hf": 0.06, "B": 0.01, "Sn": 0.38}, "threshold_shift_V": -1.152, "largest_force_left_eV_per_angstrom": 0.807, "dopants": {"B": {"effective_coordination_number": 2.96, "oxygen_bond_angstrom": 1.373, "share_of_its_oxygens_on_Si": 0.27, "share_of_its_oxygens_on_Hf": 0.53}, "Sn": {"effective_coordination_number": 4.46, "oxygen_bond_angstrom": 2.001, "share_of_its_oxygens_on_Si": 0.3, "share_of_its_oxygens_on_Hf": 0.7}}, "Si_O_Si_bridges": 42, "oxygens_on_one_Si": 12, "O_O_bonds": 0}, "structure_from_the_learned_potentials": {"cell_angstrom": [10.5, 10.5, 29.0], "elements": "Si O O O O O Si Si Si O O Si O O O O Si O Si O O Si Si O O O Si O O Si O O Si Si O Si O Si O O Si Si Si O O O O O Si O O O O O O O O O Si O O O Si O Si O Si O O O Si O Hf Hf Hf O O O O O O O O O O O O Hf Hf Hf O O Hf Hf Hf O Hf Hf O Hf Hf O O O O O Hf O O O Hf Hf O Hf O O O Hf O Hf O O O O O O O O Hf O O O O O O Hf Hf Hf O Hf O O O O B O B O Sn B O O O B O O O O O Sn O B B O O", "tags": "111000101110100101011000000101000111100011001001010100101011011010010101222211222112211111121122212121211122111121112212211112222212212122211122111111111111111111111", "positions_angstrom": [[7.587, 5.464, 10.904], [8.869, 5.175, 9.931], [5.739, 1.186, 10.604], [1.648, 9.165, 5.694], [3.771, 7.743, 5.316], [7.476, 1.032, 5.957], [1.546, 2.652, 12.697], [8.667, 5.42, 8.37], [5.901, 8.128, 13.327], [1.518, 1.252, 11.892], [4.427, 5.539, 14.117], [5.131, 8.196, 6.103], [8.944, 7.935, 11.703], [7.151, 5.95, 8.25], [3.136, 3.356, 7.259], [6.974, 7.216, 14.14], [9.757, 3.975, 6.348], [5.158, 7.106, 12.288], [4.71, 3.02, 7.231], [6.572, 4.133, 10.732], [2.017, 4.352, 9.379], [0.182, 9.459, 6.31], [2.316, 7.725, 6.012], [6.136, 0.165, 7.979], [9.752, 8.157, 5.972], [8.655, 4.036, 7.536], [6.038, 0.501, 6.419], [1.416, 9.13, 11.273], [9.465, 2.635, 5.542], [1.937, 4.952, 10.876], [4.958, 1.707, 6.293], [1.26, 6.576, 5.593], [10.224, 6.617, 6.158], [2.176, 7.721, 11.148], [3.098, 2.801, 13.11], [6.207, 2.691, 9.987], [7.475, 2.582, 17.681], [5.891, 5.716, 7.261], [1.317, 1.88, 8.561], [0.708, 3.971, 7.065], [6.77, 0.464, 9.47], [3.905, 6.194, 12.726], [0.189, 0.71, 8.72], [9.818, 6.382, 7.729], [7.503, 9.58, 9.928], [0.458, 9.828, 7.886], [9.933, 0.17, 5.594], [7.55, 1.946, 9.39], [9.016, 1.282, 6.31], [1.095, 3.899, 11.758], [6.062, 6.858, 6.087], [10.311, 0.352, 10.219], [9.345, 1.273, 7.931], [4.539, 5.926, 8.153], [3.37, 7.708, 9.969], [2.402, 7.455, 7.622], [6.961, 6.946, 10.526], [9.585, 5.311, 5.419], [0.546, 10.475, 11.634], [1.242, 6.424, 10.758], [4.741, 8.423, 7.674], [2.708, 7.324, 12.648], [6.046, 2.95, 17.04], [5.104, 2.772, 8.776], [7.511, 8.406, 11.066], [5.697, 9.625, 5.596], [1.774, 3.389, 8.13], [8.328, 5.675, 12.34], [5.662, 4.224, 6.661], [3.421, 5.129, 11.562], [3.788, 7.325, 8.429], [6.672, 9.095, 12.278], [4.416, 4.474, 23.244], [7.916, 9.726, 23.262], [6.165, 1.809, 22.148], [7.916, 0.694, 21.87], [2.484, 7.292, 20.062], [2.644, 2.027, 20.012], [6.167, 8.432, 23.632], [4.417, 3.22, 21.659], [7.919, 8.475, 21.677], [0.811, 7.267, 17.975], [2.932, 2.363, 15.405], [6.163, 5.621, 23.677], [6.162, 0.375, 23.684], [1.307, 4.894, 18.967], [4.282, 6.254, 18.803], [9.756, 9.945, 16.933], [4.379, 1.091, 19.311], [6.099, 5.798, 15.231], [6.237, 7.57, 19.923], [4.416, 0.693, 21.862], [5.347, 9.274, 16.362], [9.924, 5.809, 18.286], [4.415, 9.728, 23.259], [0.915, 0.694, 21.863], [0.915, 4.475, 23.25], [6.195, 5.899, 18.505], [4.418, 8.473, 21.676], [1.255, 3.225, 16.008], [7.914, 4.473, 23.248], [9.836, 9.666, 19.109], [2.666, 0.378, 23.68], [9.912, 8.695, 15.419], [6.184, 1.651, 20.076], [4.797, 2.219, 17.781], [2.667, 7.063, 22.157], [9.662, 3.182, 23.623], [5.78, 4.582, 16.977], [3.207, 8.174, 17.545], [4.251, 8.291, 19.515], [1.114, 8.757, 19.468], [9.669, 8.434, 23.633], [8.168, 8.415, 19.345], [9.766, 7.238, 20.011], [5.215, 9.817, 18.537], [7.916, 5.949, 21.864], [9.665, 1.812, 22.152], [3.516, 10.156, 16.41], [9.667, 7.065, 22.158], [2.667, 5.622, 23.677], [9.605, 1.874, 20.049], [2.191, 4.951, 16.38], [1.063, 2.328, 17.701], [2.89, 9.849, 19.71], [2.667, 3.182, 23.615], [0.911, 3.221, 21.666], [9.667, 0.377, 23.684], [2.666, 1.811, 22.146], [7.915, 3.222, 21.662], [5.816, 7.195, 16.659], [9.665, 5.622, 23.678], [0.917, 5.946, 21.863], [9.757, 1.042, 15.872], [0.916, 8.472, 21.676], [2.496, 6.121, 17.911], [0.916, 9.728, 23.258], [6.166, 7.064, 22.156], [6.164, 3.18, 23.617], [0.807, 2.991, 19.508], [6.568, 4.452, 19.662], [7.905, 9.28, 17.548], [4.417, 5.947, 21.859], [2.666, 8.434, 23.63], [9.0, 6.876, 12.607], [4.963, 8.767, 14.449], [2.637, 9.405, 17.08], [8.084, 6.651, 18.265], [7.868, 2.946, 19.583], [3.585, 2.182, 14.24], [9.483, 6.481, 15.982], [0.556, 2.695, 14.01], [9.458, 4.232, 19.375], [5.674, 1.405, 15.022], [6.285, 0.344, 15.606], [10.036, 10.418, 12.864], [1.346, 9.719, 17.45], [4.679, 1.358, 14.098], [7.895, 4.843, 15.226], [9.139, 1.453, 13.967], [9.891, 4.345, 16.541], [9.7, 7.447, 14.998], [9.053, 5.145, 15.795], [9.783, 6.988, 13.708], [6.036, 2.673, 15.436]]}, "structure_after_r2SCAN": {"cell_angstrom": [10.5, 10.5, 29.0], "elements": "Si O O O O O Si Si Si O O Si O O O O Si O Si O O Si Si O O O Si O O Si O O Si Si O Si O Si O O Si Si Si O O O O O Si O O O O O O O O O Si O O O Si O Si O Si O O O Si O Hf Hf Hf O O O O O O O O O O O O Hf Hf Hf O O Hf Hf Hf O Hf Hf O Hf Hf O O O O O Hf O O O Hf Hf O Hf O O O Hf O Hf O O O O O O O O Hf O O O O O O Hf Hf Hf O Hf O O O O B O B O Sn B O O O B O O O O O Sn O B B O O", "tags": "111000101110100101011000000101000111100011001001010100101011011010010101222211222112211111121122212121211122111121112212211112222212212122211122111111111111111111111", "positions_angstrom": [[7.517, 5.452, 10.899], [8.826, 5.188, 9.948], [5.625, 1.196, 10.605], [1.648, 9.165, 5.694], [3.771, 7.743, 5.316], [7.476, 1.032, 5.957], [1.427, 2.405, 12.788], [8.667, 5.42, 8.37], [5.762, 7.815, 13.443], [1.541, 1.001, 11.993], [4.262, 5.266, 14.291], [5.131, 8.196, 6.103], [8.782, 7.955, 11.701], [7.151, 5.95, 8.25], [3.136, 3.356, 7.259], [6.854, 7.063, 14.368], [9.757, 3.975, 6.348], [5.218, 6.646, 12.421], [4.71, 3.02, 7.231], [6.539, 4.1, 10.761], [1.993, 4.23, 9.466], [0.182, 9.459, 6.31], [2.316, 7.725, 6.012], [6.136, 0.165, 7.979], [9.752, 8.157, 5.972], [8.655, 4.036, 7.536], [6.038, 0.501, 6.419], [1.461, 8.921, 11.212], [9.465, 2.635, 5.542], [1.886, 4.737, 10.978], [4.958, 1.707, 6.293], [1.26, 6.576, 5.593], [10.224, 6.617, 6.158], [2.231, 7.503, 11.171], [2.866, 2.598, 13.475], [6.176, 2.678, 10.001], [7.329, 2.101, 17.887], [5.891, 5.716, 7.261], [1.317, 1.88, 8.561], [0.708, 3.971, 7.065], [6.664, 0.452, 9.502], [3.858, 5.9, 12.854], [0.189, 0.71, 8.72], [9.818, 6.382, 7.729], [7.32, 9.57, 10.048], [0.458, 9.828, 7.886], [9.933, 0.17, 5.594], [7.521, 1.89, 9.464], [9.016, 1.282, 6.31], [1.022, 3.662, 11.855], [6.062, 6.858, 6.087], [10.347, 0.283, 10.226], [9.345, 1.273, 7.931], [4.539, 5.926, 8.153], [3.398, 7.565, 10.0], [2.402, 7.455, 7.622], [6.832, 6.902, 10.513], [9.585, 5.311, 5.419], [0.636, 10.255, 11.522], [1.243, 6.231, 10.867], [4.741, 8.423, 7.674], [2.771, 7.138, 12.669], [5.927, 2.526, 17.207], [5.104, 2.772, 8.776], [7.309, 8.347, 11.114], [5.697, 9.625, 5.596], [1.774, 3.389, 8.13], [8.248, 5.706, 12.353], [5.662, 4.224, 6.661], [3.341, 4.835, 11.715], [3.788, 7.325, 8.429], [6.427, 8.866, 12.39], [4.2, 3.925, 23.485], [7.7, 9.177, 23.503], [5.95, 1.26, 22.388], [7.7, 0.145, 22.111], [2.298, 6.772, 20.275], [2.43, 1.526, 20.2], [5.952, 7.883, 23.872], [4.201, 2.672, 21.9], [7.704, 7.926, 21.918], [0.606, 6.761, 18.283], [2.388, 1.782, 15.628], [5.948, 5.072, 23.918], [5.947, -0.174, 23.924], [1.114, 4.377, 19.256], [4.115, 5.826, 18.995], [9.486, 9.704, 17.482], [4.189, 0.683, 19.482], [5.967, 5.55, 15.374], [6.036, 7.13, 20.106], [4.2, 0.144, 22.103], [4.824, 8.758, 16.448], [9.724, 5.334, 18.72], [4.2, 9.179, 23.5], [0.7, 0.146, 22.104], [0.7, 3.926, 23.49], [6.015, 5.442, 18.669], [4.203, 7.924, 21.917], [0.935, 2.935, 16.324], [7.699, 3.924, 23.489], [9.629, 9.2, 19.498], [2.45, -0.171, 23.921], [9.635, 8.802, 15.513], [5.984, 1.141, 20.281], [4.642, 1.85, 17.972], [2.452, 6.514, 22.397], [9.447, 2.633, 23.864], [5.733, 4.174, 17.068], [2.94, 7.707, 17.728], [4.045, 7.843, 19.752], [0.923, 8.255, 19.807], [9.453, 7.885, 23.874], [7.95, 7.903, 19.658], [9.528, 6.727, 20.285], [4.861, 9.386, 18.634], [7.701, 5.4, 22.105], [9.45, 1.263, 22.392], [2.972, 9.578, 16.384], [9.452, 6.516, 22.398], [2.452, 5.073, 23.918], [9.385, 1.338, 20.247], [2.1, 4.445, 16.681], [0.711, 1.913, 17.916], [2.634, 9.343, 19.962], [2.452, 2.633, 23.856], [0.696, 2.672, 21.906], [9.451, -0.172, 23.925], [2.45, 1.262, 22.387], [7.7, 2.673, 21.903], [5.569, 6.82, 16.84], [9.45, 5.073, 23.918], [0.702, 5.397, 22.104], [9.588, 0.868, 16.19], [0.701, 7.923, 21.916], [2.286, 5.642, 18.222], [0.7, 9.18, 23.499], [5.951, 6.515, 22.397], [5.949, 2.631, 23.857], [0.597, 2.48, 19.801], [6.373, 3.98, 19.801], [7.793, 8.857, 17.86], [4.202, 5.398, 22.1], [2.45, 7.885, 23.87], [8.878, 6.914, 12.609], [4.656, 8.318, 14.491], [2.248, 8.856, 17.242], [7.903, 6.203, 18.459], [7.641, 2.441, 19.828], [3.213, 1.774, 14.557], [9.32, 6.521, 15.976], [0.27, 2.228, 13.983], [9.251, 3.712, 19.676], [5.358, 0.92, 15.292], [5.893, -0.192, 15.854], [10.086, 9.986, 12.748], [0.995, 9.193, 17.715], [4.289, 0.945, 14.441], [7.819, 4.737, 15.363], [9.995, 0.316, 14.443], [9.774, 4.355, 16.715], [9.48, 7.475, 15.024], [8.943, 5.165, 15.931], [9.642, 7.144, 13.714], [5.898, 2.147, 15.624]]}, "run_times": ["melt and quench of 2 cells with the learned potential PET-MAD, 64 runs (165 atoms): 3,891 to 7,274 s each on 4 vCPUs (AMD EPYC).", "r²SCAN relaxation, 127 runs (165 atoms): 132 to 909 s each on 16 vCPUs (AMD EPYC, Intel Xeon).", "HSE06 single point, 4 runs (165 atoms): 714 to 772 s each on 16 vCPUs (Intel Xeon)."]}